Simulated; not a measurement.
{"formula": "KGdS2", "space_group": "R-3m", "property": "magnetic ground state among collinear orders", "method": {"name": "r²SCAN+rVV10", "program": "dft", "known_error": "On compounds whose moments are Gd's in our tests, it told rightly whether a magnet has a net moment or is an antiferromagnet in 74 of 88, and gave a net moment to 14 of the 68 antiferromagnets. Its competing phases and elements may have used one too. Put on one zero, their energies agreed within 0.13 meV per atom in nine of ten, but about one magnetic run in fifty ended in another state."}, "notes": ["The moments are spins alone, and a site's is that within a sphere whose radius is about 0.4 of its atom's shortest bond.", "The gap in r²SCAN+rVV10 is typically 20 to 30% too narrow, by our tests.", "The nearest spins form triangles, whose three spins can't all be opposed. So a non-collinear order, which this search leaves out, may be lower."], "caution": "Some of these results are doubtful; see the notes after them.", "values": {"magnetic_order": "antiferromagnetic", "kind_of_order_is_decided_in_this_method": true, "net_moment_μB_per_formula_unit": 0.0, "site_moments_μB": {"Gd": [6.97, -6.97]}, "list_of_orders": [{"order": "the ground state's order (spins opposed in 2/3 of the Gd–Gd pairs at 4.07 Å, 2/3 at 7.05 Å and 2/3 at 7.64 Å)", "energy_meV_per_magnetic_atom": -2.0}, {"order": "spins opposed in 2/3 of the Gd–Gd pairs at 4.07 Å, 1/3 at 7.05 Å and 1/3 at 7.64 Å", "energy_meV_per_magnetic_atom": -1.9}, {"order": "spins opposed in 2/3 of the Gd–Gd pairs at 4.07 Å, 2/3 at 7.05 Å and 1/3 at 7.64 Å", "energy_meV_per_magnetic_atom": -1.9}, {"order": "spins opposed in none of the Gd–Gd pairs at 4.07 Å, none at 7.05 Å and all at 7.64 Å", "energy_meV_per_magnetic_atom": 0.0}, {"order": "parallel spins", "energy_meV_per_magnetic_atom": 0}]}, "structure": {"cell": {"a": 4.07, "c": 21.799}, "sites": [["K", "3a", 0, 0, 0], ["Gd", "3b", 0, 0, 0.5], ["S", "6c", 0, 0, 0.2353]], "relaxed_in": "r²SCAN+rVV10", "starting_structure": "a measured one from the Crystallography Open Database"}, "ground_state": {"method": "r²SCAN+rVV10", "program": "dft", "energy_above_hull_meV_per_atom": 0}, "notes_on_the_results": {"notes": ["By their coarse meshes of k-points, the list's energies can be several meV off.", "An estimate puts this formula's other structure higher. It rests on a stored DFT result in the DFT code's r²SCAN, shifted by a fit to the scale of the DFT code's r²SCAN+rVV10. Only the shift depends on a structure that a learned potential relaxed.", "Spins are opposed in 2/3 of the Gd–Gd pairs at 4.07 Å. The spins form alternating (012) layers, 3.4 Å apart.", "This is the lowest state found from five collinear starts. The list's distances and energies, per Gd, are from rougher runs with fewer k-points, on the structure relaxed from parallel spins. With the full k-points, and relaxed only where that promised a gain, this state lies 1.9 meV per Gd below parallel spins. Relaxing this order promised next to no gain, so its structure is the one to which the parallel start relaxed."]}}